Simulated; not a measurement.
{"formula": "ZnGa3ON3", "space_group": "P1", "property": "point defect", "of": {"defect": "C on N's site", "site": ["N", "1a", 0.4898, 0.4957, 0.1915]}, "method": {"name": "r²SCAN supercell at one k-point, searched from several starting structures in PBEsol, corrected for its size, and set against HSE06's band edges", "program": "VASP 6.6.1, with our DFT code for the band edges and the permittivity, and pydefect 0.10.1 for the correction", "known_error": "Twenty-four acceptors' levels were 0.26 eV from measured ones on average, and mostly too deep; formation energies were 0.5 eV off for Schottky and Frenkel pairs, nearly all in halides, and a like calculation of neutral oxygen vacancies was 0.8 eV off."}, "notes": ["The remaining notes are on the crystal's structure and ground state.", "The gap of an oxide of Zn, Cd, In or tetravalent Sn in r²SCAN is often half the real one."], "caution": "Some of these results are doubtful; see the notes after them.", "values": {"host_band_gap_eV": 2.61, "stable_charges": [0, -1], "transition_levels": [{"charges": "0/-1", "above_valence_band_eV": 1.0, "below_conduction_band_eV": 1.61}], "formation_energy_with_fermi_level_at_valence_band_top_eV": {"+1": 3.55, "0": 2.67, "-1": 3.67}, "formation_energy_with_fermi_level_in_mid_gap_eV": 2.37, "growth_for_these_energies": {"chemical_potentials_from_elements_at_0_K_eV": {"C": 0.0, "N": -0.88}, "in_equilibrium_with": ["the phases into which the crystal would decompose, in its place", "elemental C", "elemental Zn", "solid GaN from the Materials Project", "solid ZnGaON from our own calculations", "solid ZnGa₂O₄ from the Materials Project"]}, "unpaired_electrons": {"0": 1, "-1": 0}, "capture_of_a_carrier": {"charge_before": 0, "captures": "electron", "zero_phonon_line_eV": 1.61, "relaxation_energy_eV": 0.26, "mean_phonon_energy_meV": 66, "huang_rhys_factor": 4.0, "classical_barrier_to_nonradiative_capture_eV": 1.73, "emission_peak_if_radiative_eV": 1.34, "emission_width_at_300_K_eV": 0.33}}, "structure": {"cell": {"a": 6.395, "b": 6.395, "c": 10.393, "alpha": 90.03, "beta": 90.05, "gamma": 119.99}, "sites": [["Zn", "1a", 0, 0, 0], ["Zn", "1a", 0.1609, 0.8238, 0.2469], ["Zn", "1a", 0.4902, 0.496, 0.4992], ["Zn", "1a", 0.6615, 0.8387, 0.7503], ["Ga", "1a", 0.1494, 0.3239, 0.7559], ["Ga", "1a", 0.1569, 0.3376, 0.2557], ["Ga", "1a", 0.1579, 0.8303, 0.7543], ["Ga", "1a", 0.4832, 0.9973, 0.0055], ["Ga", "1a", 0.4829, 0.487, 0.0044], ["Ga", "1a", 0.5011, 0.0031, 0.5057], ["Ga", "1a", 0.6481, 0.828, 0.2561], ["Ga", "1a", 0.6577, 0.3231, 0.7541], ["Ga", "1a", 0.6584, 0.3285, 0.2543], ["Ga", "1a", 0.983, 0.4841, 0.5039], ["Ga", "1a", 0.985, 0.0023, 0.5061], ["Ga", "1a", 0.9913, 0.4963, 0.0042], ["O", "1a", 0.1554, 0.8286, 0.4501], ["O", "1a", 0.4846, 0.4846, 0.7016], ["O", "1a", 0.6442, 0.8216, 0.9498], ["O", "1a", 0.9831, 1.0011, 0.1995], ["N", "1a", 0.1498, 0.326, 0.4403], ["N", "1a", 0.1599, 0.338, 0.9402], ["N", "1a", 0.16, 0.8228, 0.9407], ["N", "1a", 0.4841, 0.9993, 0.69], ["N", "1a", 0.4898, 0.4957, 0.1915], ["N", "1a", 0.4992, 0.0016, 0.1899], ["N", "1a", 0.6564, 0.3294, 0.9406], ["N", "1a", 0.6594, 0.3262, 0.4404], ["N", "1a", 0.6602, 0.8367, 0.441], ["N", "1a", 0.9837, 0.4865, 0.19], ["N", "1a", 0.9896, 0.4962, 0.6905], ["N", "1a", 0.9998, 0.9996, 0.6908]], "relaxed_in": "r²SCAN", "starting_structure": "a calculated one from the Open Quantum Materials Database"}, "ground_state": {"method": "r²SCAN", "program": "our DFT code", "energy_above_hull_meV_per_atom": 32, "magnetic_order": "none"}, "notes_on_the_results": {"notes": ["Charges from +1 to −1 were calculated, in a supercell of 96 atoms whose images lie 11.1 Å apart. There, at one mean-value k-point, away from Γ, VASP relaxed ten defect structures with PBEsol, and then, with r²SCAN, the best at each charge that the defect held. A relaxation stops, often at its first step in the second functional, once it is predicted to gain under 4 meV more in the first or 8 meV in the second, and that gain is counted. One that runs out of steps may have up to 50 meV left. The size correction (after Kumagai and Oba) uses a static permittivity of 9.6 to 10.9 by axis. Of three sites it is on the one that is lowest at a charge of −1, by 0.29 and 0.30 eV in PBEsol. Its other charges were started only there, and on another site its levels may differ. Of the twelve sites that N has, only three were calculated.", "Aligned by the mean electrostatic potential, HSE06's valence-band top lies 0.64 eV below r²SCAN's, and its conduction-band bottom 0.30 eV above r²SCAN's, whose gap is 1.67 eV with the supercell's settings. Unless it is said below, a deep level stays put while those edges move, so its depth changes by that edge's shift.", "At a charge of −1, it has 4 Ga at 1.94 Å, where N had 4 Ga at 1.95 to 1.97 Å. At a charge of 0, with one unpaired electron and 45% of the atoms' spin on one C and three N, it has 4 Ga at 1.94 to 1.98 Å, where N had 4 Ga at 1.95 to 1.97 Å.", "By these energies the crystal can't form from N₂ and O₂ at 1000 K and 1 bar (−1.03 eV for N and −1.10 eV for O), so, of the growths that its competing phases allow, the one that needs the least of those gases is taken, whether or not it is the best. These energies put the crystal 32 meV per atom above its competing phases of other formulas, so it is taken as level with them, which narrows the chemical potentials' range or fixes them.", "At a charge of 0 the defect can capture an electron from the conduction-band bottom, which frees 1.61 eV. The atoms then move, by 0.8 amu^½ Å in mass-weighted distance, and give 0.26 eV to phonons, so the emission peaks at 1.34 eV. Of that relaxation, 0.16 eV is the correction for the cell's size, mostly for the ions' polarisation beyond it. The motion and its forces are only those within the cell. By the forces that set off that motion, the phonons' mean energy is 66 meV, and so the Huang–Rhys factor is 4.0. That makes the band 0.31 eV wide at half its height in the cold, and 0.33 eV at 300 K. The two states' parabolas cross 1.7 eV up, which is the classical barrier to capture without light. Any error in HSE06's gap passes into these energies. Stiff modes rule the phonons' mean energy, so the Huang–Rhys factor is a lower bound. In our tests in GaN, this method's emission peaks were 0.15 to 0.9 eV too low.", "At a charge of +1, where it isn't stable, the last carriers may be the band's own, which only so small a cell holds near the defect. Only the nearest neighbours are listed, so longer bonds may be left out. HSE06 often makes so wide a gap too narrow, by a few tenths of an eV or, in the widest, by over 2 eV, so levels may lie further from one edge or both than is given, and one just inside the true gap may be missed. The edges' error also passes into the formation energies of charged states, and of those with a shallow or localised carrier."]}, "run_times": {"this_property": ["Our DFT code, r²SCAN single point (32 atoms, 32 k-points): 27 s on 4 vCPUs (Intel Xeon 6975P-C).", "Our DFT code, HSE06 single point (32 atoms, 32 k-points): 8.1 min on 16 vCPUs (AMD EPYC).", "Our DFT code, r²SCAN single point with band energies (32 atoms, 60 k-points, bands at 4 k-points): 56 s on 16 vCPUs (Intel Xeon).", "Our DFT code, r²SCAN DFPT Γ-point phonons, permittivity and Born charges with their ground state (32 atoms, 60 k-points, 120-point k-mesh for the density and further k-points of its own for the field's response): 13 min on 16 vCPUs (AMD EPYC).", "pydefect, finite-size charge corrections, 18 runs: 2 to 5 s each on 4 vCPUs (AMD EPYC), summing to 48 s.", "Its runs, timed or not, include those on the perfect crystal, and any on an element, but not those behind its hull of competing phases."]}}